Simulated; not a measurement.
{"formula": "Bi6HfO8(PO4)2", "space_group": "C2", "property": "point defect", "of": {"defect": "Hf vacancy"}, "method": {"name": "r²SCAN supercell at one k-point, searched from several starting structures in PBEsol, corrected for its size, and set against HSE06's band edges", "program": "VASP 6.6.1, with our DFT code for the band edges and the permittivity, and pydefect 0.10.1 for the correction"}, "notes": ["Charges from +4 to −4 were calculated, in a supercell of 75 atoms whose images lie 11.3 Å apart. There, at one mean-value k-point, away from Γ, VASP relaxed 56 defect structures with PBEsol, and then, with r²SCAN, the best at each charge that the defect held. A relaxation stops, often at its first step in the second functional, once it is predicted to gain under 4 meV more in the first or 8 meV in the second, and that gain is counted. One that runs out of steps may have up to 50 meV left. The size correction (after Kumagai and Oba) uses a static permittivity of 19 to 47 by axis.", "The band edges are HSE06's, by our DFT code, 4.1 eV apart. Aligned by the mean electrostatic potential, HSE06's valence-band top lies 0.53 eV below r²SCAN's, and its conduction-band bottom 0.22 eV above r²SCAN's, whose gap is 3.36 eV with the supercell's settings. These values leave out spin–orbit coupling, which narrows the ground state's gap by 0.35 eV. Unless it is said below, a deep level stays put while those edges move, so its depth changes by that edge's shift.", "Only the nearest neighbours are listed, so longer bonds may be left out.", "The remaining notes are on the crystal's structure and ground state.", "With spin–orbit coupling a gap in r²SCAN is usually too narrow, so it needn't be nearer the real one than the gap without."], "caution": "Some of these results are doubtful; see the notes after them.", "values": {"stable_charges": null, "transition_levels": null, "formation_energy_with_fermi_level_at_valence_band_top_eV": null, "formation_energy_with_fermi_level_in_mid_gap_eV": null}, "structure": {"cell": {"a": 15.581, "b": 5.458, "c": 11.429, "beta": 132.78}, "sites": [["Bi", "4c", 0.0089, 0, 0.3503], ["Bi", "4c", 0.1654, 0.4974, 0.6786], ["Bi", "4c", 0.1799, 0.5556, 0.0174], ["Hf", "2a", 0, 0.9827, 0], ["P", "4c", 0.1326, 0.4794, 0.2774], ["O", "2b", 0, 0.2493, 0.5], ["O", "2b", 0, 0.7638, 0.5], ["O", "4c", 0.0507, 0.6972, 0.166], ["O", "4c", 0.0683, 0.2427, 0.172], ["O", "4c", 0.1383, 0.4644, 0.4144], ["O", "4c", 0.1465, 0.7367, 0.8189], ["O", "4c", 0.1474, 0.2304, 0.8142], ["O", "4c", 0.1529, 0.9294, 0.058], ["O", "4c", 0.2486, 0.5017, 0.318]], "relaxed_in": "r²SCAN", "starting_structure": "a guess, made by putting other elements into another crystal's structure, and relaxing or resizing it with learned potentials"}, "ground_state": {"method": "r²SCAN", "program": "our DFT code", "energy_above_hull_meV_per_atom": 0, "magnetic_order": "none"}, "notes_on_the_results": {"notes": ["The defect's levels aren't settled, since at a charge of +4 and +2 the whole cell rearranged. Started from the same rearrangement, the perfect supercell gains nothing that matters in PBEsol, so the rearrangement is the defect's own, and reaches too far for this cell.", "The study goes on without counting those runs of the defect, so none of the numbers below is settled. That leaves no calculated state at a charge of +4, though one there may be stable. It may lie far lower, so any formation energy below may be far too high, and any charge beyond those that were calculated is a guess. As the Fermi level rises through the gap, the defect's charge goes from +3 to +1, then −1, then −4. (+3/+1) lies 0.22 eV above the valence-band top and 3.89 eV below the conduction-band bottom. It takes more than one electron at once (negative U), and there the charge +2 lies 0.33 eV higher. (+1/−1) lies 1.00 eV above the valence-band top and 3.12 eV below the conduction-band bottom. It takes more than one electron at once (negative U), and there the charge 0 lies 0.33 eV higher. (−1/−4) lies 1.73 eV above the valence-band top and 2.39 eV below the conduction-band bottom. It takes more than one electron at once (negative U), and there the charge −2 lies 0.57 eV higher and −3 lies 0.71 eV higher. At a charge of +3 and +1 the hole has a wide orbital made of the band's own states, so that hole's energy is counted from the valence-band top, and moves with it from r²SCAN to HSE06.", "At a charge of −4, one Bi atom nearby moves 1.1 Å towards the site, and then has 5 O at 2.15 to 2.44 Å. At a charge of −1, with one unpaired electron and 91% of the atoms' spin on two O, one O atom nearby moves 3.6 Å, into the empty site, and then has 1 O at 1.32 Å. At a charge of +1, with one unpaired electron and 64% of the atoms' spin on two O, one O atom nearby moves 2.3 Å, into the empty site, and then has 1 O at 1.23 Å. At a charge of +3, with one unpaired electron and 72% of the atoms' spin on four O and one Bi, one O atom nearby moves 2.2 Å, into the empty site, and then has 2 O at 1.38 to 1.58 Å, while one other O atom moves 2.1 Å, and 4 atoms have between them formed 3 O–O bonds of 1.38 to 1.58 Å.", "Formation energy, not settled: 2.95 eV with the Fermi level in mid-gap (3.56 eV at the valence-band top and −5.28 eV at the conduction-band bottom), under the conditions of growth that favour the defect most, with a chemical potential, counted from the element at 0 K, of −9.55 eV for Hf, in equilibrium with O₂ gas at 1000 K and 1 bar and solid Bi₃O₃(PO₄) (structure by analogy). Under the conditions that favour it least, it costs 2.64 eV more. Where the energy is below zero, the defect would form until it had moved the Fermi level.", "At a charge of +1 the defect can capture an electron from the conduction-band bottom, which frees 2.78 eV. Its luminescence isn't settled, since its levels aren't, so these numbers are only for information. The atoms then move, by 7.1 amu^½ Å in mass-weighted distance, and give 0.71 eV to phonons, so the emission peaks at 2.07 eV. Of that relaxation, 0.28 eV is the correction for the cell's size, mostly for the ions' polarisation beyond it. The motion and its forces are only those within the cell. By the forces that set off that motion, the phonons' mean energy is 51 meV, and so the Huang–Rhys factor is 14. That makes the band 0.45 eV wide at half its height in the cold, and 0.52 eV at 300 K. The two states' parabolas cross 1.5 eV up, which is the classical barrier to capture without light. Any error in HSE06's gap passes into these energies. This capture is at the level (+1/0), 1.33 eV above the valence-band top and 2.78 eV below the conduction-band bottom. That isn't among the levels above, since the state at a charge of 0 misses being stable by 0.33 eV where it comes nearest. In that state, one O atom nearby moves 2.8 Å, into the empty site, and then has 1 O at 1.30 Å.", "At a charge of +4, +2, 0 and −2 at least one starting structure didn't settle, or rearranged the whole cell, and is left out. At a charge of −2 or above, the vacancy's holes can bond the anions around it in many ways. So further starting structures brought those anions together, or moved one towards the empty site. The most promising new structures, if any, were also relaxed in r²SCAN, and count where it finds them clearly lower. A still lower one isn't ruled out. That near the valence-band top, and at so high a charge, (+3/+1) may not lie in the gap at all, given the error of the correction for the cell's size.", "These further numbers aren't settled. States at a charge of +4 and +2 aren't counted, since the whole cell rearranged. If they are counted, then by r²SCAN's own states, at +4, +3, +2, +1, 0, −1, −2, −3 and −4, (+4/+2) lies 0.28 eV above the valence-band top, and (+2/−1) lies 1.12 eV above the valence-band top.", "The remaining notes are on the crystal's structure and ground state.", "Without spin–orbit coupling, a wide gap in r²SCAN of an oxide of Bi is typically within about 10% of the measured edge of absorption."], "on_the_method": {"known_error": "This sort of defect wasn't checked systematically, but donors' levels deeper than 0.1 eV were 0.4 eV from measured ones on average, and anion vacancies' 0.6 eV; formation energies were 0.5 eV off for Schottky and Frenkel pairs, nearly all in halides, and a like calculation of neutral oxygen vacancies was 0.8 eV off."}}, "run_times": {"this_property": ["Our DFT code, r²SCAN single point (25 atoms, 24 k-points): 18 s on 4 vCPUs (AMD EPYC).", "Our DFT code, HSE06 single point with band energies (25 atoms, 24 k-points, bands at 1 k-point): 2.7 min on 16 vCPUs (AMD EPYC).", "Our DFT code, r²SCAN single point with band energies (25 atoms, 72 k-points, bands at 4 k-points): 15 s on 16 vCPUs (AMD EPYC).", "Our DFT code, r²SCAN DFPT Γ-point phonons, permittivity and Born charges with their ground state (25 atoms, 24 k-points, further k-points of its own for the field's response): 1.8 min on 16 vCPUs (AMD EPYC).", "Our DFT code, r²SCAN DFPT Γ-point phonons with their ground state (25 atoms, 120 k-points): 4.3 min on 16 vCPUs (AMD EPYC).", "pydefect, finite-size charge corrections, 56 runs: 1 to 3 s each on 4 vCPUs, summing to 1.9 min.", "Its runs, timed or not, include those on the perfect crystal, and any on an element, but not those behind its hull of competing phases."]}}